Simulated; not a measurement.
{"formula": "TaNb6Mo", "space_group": "Cmmm", "property": "optical response and colour of a metal", "method": {"name": "r²SCAN", "program": "dft", "known_error": "In our tests on 21 metals, its reflectance near 633 nm missed the measured one by 4 percentage points in the median, but by 19 to 28 in copper, TiN and AuAl₂, and in an earlier test by 38 in VN."}, "notes": ["The spectrum is that of independent particles, without local fields or spin–orbit coupling. The free electrons' damping isn't calculated, but taken as 0.1 eV. The transitions between bands are smeared by 0.1 eV, and their lifetimes, which would smooth peaks and dips, are left out.", "A reflectance is a flat surface's at normal incidence, and the colour is that of its mirror reflection in daylight. They and ε are means over polarisations. The film is free-standing and has that mean ε, and the sunlight is AM1.5G. The sphere is far smaller than the wavelength, and a value for a range is a mean over photon energy.", "The lowest plasmon is taken as the first energy at which ε₁ rises through zero with an ε₂ under 2, or under 5 if that zero is sharp. The strongest peak of energy loss can lie far higher. Over 8 eV ε₁ often grazes zero, so the plasmon can be many eV wide, and another zero could have counted. Its energy hasn't been tested against measurement."], "values": {"unscreened_plasma_energy_of_free_electrons_eV": 7.14, "least_unscreened_plasma_energy_over_polarisations_eV": 6.41, "polarisation_of_plasmon_and_onset": "along a", "lowest_plasmon_eV": 10.51, "interband_onset_eV": null, "reflectance_percent": {"450 nm": 57, "550 nm": 56, "633 nm": 57, "650 nm": 57}, "permittivity_at_633_nm": {"ε1": -2.4, "ε2": 21}, "interband_ε2": {"0.5 eV": 79, "0.75 eV": 24, "1 eV": 13, "1.25 eV": 13, "1.5 eV": 16, "2 eV": 21, "3 eV": 19, "5 eV": 23}, "plasmonic_quality_−ε1/ε2_at_633_nm": 0.11, "colour_CIELAB": {"L*": 80, "a*": 1, "b*": -1, "C*": 1}, "sunlight_absorbed_by_an_opaque_piece_percent": 31, "daylight_through_a_10_nm_film_percent": 20, "width_of_hyperbolic_range_eV": 0.0, "absorption_of_a_small_sphere_in_water_um2_per_um3": {"400 to 700 nm": 12, "700 to 1350 nm": 4.6}, "mean_interband_ε2_from_800_to_2500_nm": 22}, "structure": {"cell": {"a": 6.576, "b": 9.246, "c": 4.651}, "sites": [["Ta", "2a", 0, 0, 0], ["Nb", "4e", 0.25, 0.25, 0], ["Nb", "4h", 0.2588, 0, 0.5], ["Nb", "4j", 0, 0.245, 0.5], ["Mo", "2b", 0.5, 0, 0]], "relaxed_in": "r²SCAN", "starting_structure": "a calculated one from the Alexandria database"}, "ground_state": {"method": "r²SCAN", "program": "dft", "energy_above_hull_meV_per_atom": 25, "magnetic_order": "none"}, "notes_on_the_results": {"notes": ["The free electrons' plasma energy is 7.14 eV (8.0 along a, 6.4 along b and 6.9 along c). The plasmon is given for light polarised along a, where the crystal conducts best. That polarisation's ε₁ first rises through zero at 2.43 eV, but with an ε₂ of 22 that is too damped to count as a plasmon. The lowest zero that is sharp, or has little loss, is the plasmon at 10.51 eV.", "Up to 8 eV, the mean ε₂ of the transitions between bands has local peaks of 22 at 2.5 eV and 23 at 4.9 eV. For light polarised along a, the ε₂ of the transitions between bands is already over 1 at 0.3 eV, the lowest energy that is looked at, so no onset is given. A clear window, in which it stays under 1 just above the plasmon, is looked for only where the plasmon lies under 5 eV.", "The absorption of a small sphere of it in water has no strong, clear peak between 0.5 and 5 eV. The sphere's plasmon needs ε₁ near −3.5 and a small ε₂.", "From 3.67 eV to 3.79 eV, ε₁ is negative for one polarisation and positive for another, and that is the widest of several such stretches. But to count as hyperbolic it has to be larger in size than ε₂ in both, and no such range is 0.05 eV wide. Within that stretch it comes nearest at 3.74 eV, where ε is 0.01 + 15i along a, −0.47 + 15i along b and 0.46 + 15i along c."]}, "run_times": {"this_property": ["r²SCAN single point with independent-particle optics (8 atoms, 420 k-points, 210-point k-mesh for the optics, 138 bands, k·p interpolation between the k-points): 1.9 min on 4 vCPUs (AMD EPYC)."]}}